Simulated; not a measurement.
{"formula": "UPtGe", "space_group": "Imm2", "property": "surface energy and work function", "of": {"face": "(0 0 1)", "terminations": ["2 Pt, with U at 1.06 Å beneath it as cut", "2 Ge, with U at 1.01 Å beneath it as cut"]}, "method": {"name": "r²SCAN on a slab", "program": "dft", "known_error": "In our r²SCAN tests on four faces of Fe and Ni, work functions were 0.25 to 1.0 eV too low, and Fe's mean surface energy matched measurement; other magnets' are untested."}, "notes": ["The slab was started in the crystal's magnetic order, and no other was tried at the face.", "Its f electrons can settle in other orbitals than the crystal's, which isn't checked directly. In our tests that moved a metal's surface energy by about 0.1 J/m², and made an oxide's far too high.", "The surface stress is rough: in our test on one face of a metal, it went from 0.8 to 1.9 N/m with the mesh and the thickness.", "The moments are sizes, for each element's outermost atoms, however deep those lie. Each is within a sphere whose radius is about 0.4 of its atom's shortest bond, so a change in that bond at the face changes the value by that alone.", "The slab's two sides differ, so its energy and stress are their means, and any pair of numbers is in the order of the terminations.", "The slab is bare and stoichiometric. A learned potential (PET-OMat) chose its cut and starting positions, from which r²SCAN relaxed it, with its middle held. A reconstruction may have been missed, and no other thickness was tried.", "The values leave out spin–orbit coupling.", "The remaining notes are on the crystal's structure and ground state.", "A partly filled 5f shell has several states in r²SCAN, and a calculation can end in one that is up to 0.1 eV per atom above the lowest, with another gap and another ranking of the magnetic orders. In our tests, r²SCAN's volumes for metals with moments on uranium ran from 4% too small to 7% too large.", "DFT can miss strong correlation in the 5f bands of uranium, so the real states at the Fermi level may be quite different.", "r²SCAN can give a metal moments that are too large, or that the real one lacks, and can choose the wrong order."], "caution": "Some of these results are doubtful; see the notes after them.", "values": {"mean_surface_energy_J_per_m2": 1.66, "work_function_eV": [4.44, 4.83], "mean_tensile_surface_stress_averaged_over_directions_N_per_m": 2.5, "outer_atoms_move_out_from_slab_middle_A": [{"Pt": -0.2}, {"Ge": 0.02}], "moment_within_spheres_of_topmost_atoms_μB": [{"U": 2.65}, {"U": 2.49}], "their_moment_within_spheres_in_the_crystal_μB": [{"U": 2.34}, {"U": 2.26}]}, "structure": {"cell": {"a": 4.375, "b": 7.252, "c": 7.582}, "sites": [["U", "2a", 0, 0, 0], ["U", "2b", 0, 0.5, 0.0559], ["Pt", "4d", 0, 0.2144, 0.3599], ["Ge", "4d", 0, 0.2848, 0.6892]], "relaxed_in": "r²SCAN", "starting_structure": "a measured one from the Crystallography Open Database", "slab": {"atoms": 36, "thickness_A": 11.4, "surface_cell": {"a": 7.25, "b": 8.75, "gamma": 90.0}}}, "ground_state": {"method": "r²SCAN", "program": "dft", "energy_above_hull_meV_per_atom": 0, "magnetic_order": "antiferromagnetic"}, "notes_on_the_results": {"notes": ["Those differ slightly, which adds to the error of any difference between the runs, and can by itself fail a check.", "The cut breaks 12.6 Pt–Ge (2.54 Å), 12.6 U–Ge (3.13 to 3.19 Å) and 12.6 U–Pt (3.10 to 3.14 Å) bonds per nm², for the two new faces together.", "Another cut of this face gives 1.62 J/m², as the mean of its two sides.", "The remaining notes are on the crystal's structure and ground state.", "The ground state's moments on uranium are the spins alone, without the orbital moments that spin–orbit coupling brings. The real moments on uranium, and their order, may be quite different, and in many such metals they vanish."]}, "run_times": {"this_property": ["The learned potential PET-OMat, first guess at the structure, which DFT may not use (12 atoms): 9 s on 4 vCPUs (AMD EPYC).", "The learned potential PET-OMat, screening and relaxations of candidate slabs, 3 runs (at most 96 atoms): from 49 s (1 face) to 3.2 min (12 faces) on 16 vCPUs (AMD EPYC), summing to 5.0 min.", "r²SCAN relaxation in a fixed cell, 2 runs (24 atoms, 35 k-points, spin-polarised, cell with vacuum): 3.9 min (5 steps) and 7.1 min (7 steps) on 16 vCPUs (Intel Xeon).", "r²SCAN single point, 6 runs (spin-polarised): from 1.8 min (12 atoms, 900 k-points) to 10 min (24 atoms, 70 k-points, cell with vacuum) on 16 vCPUs (Intel Xeon), summing to 32 min.", "r²SCAN relaxation in a fixed cell, 3 runs (spin-polarised, cell with vacuum): from 37 min (36 atoms, 25 k-points, 5 steps) to 4.6 h (48 atoms, 25 k-points, 11 steps) on 16 vCPUs (Intel Xeon), summing to 6.2 h.", "r²SCAN relaxation in a fixed cell (36 atoms, 25 k-points, spin-polarised, cell with vacuum, 5 steps): 99 min on 32 vCPUs (Intel Xeon).", "r²SCAN single point (36 atoms, 56 k-points, spin-polarised, cell with vacuum): 48 min on 16 vCPUs (Intel Xeon).", "r²SCAN single point, 3 runs (spin-polarised, cell with vacuum): from 66 min (24 atoms, 100 k-points) to 2.5 h (36 atoms, 56 k-points) on 32 vCPUs (Intel Xeon), summing to 5.0 h.", "r²SCAN relaxation in a fixed cell, with its SCF unconverged (36 atoms, 25 k-points, spin-polarised, cell with vacuum): 27 min on 16 vCPUs (Intel Xeon).", "r²SCAN single point, with its SCF unconverged, 2 runs (spin-polarised, cell with vacuum): 41 min (24 atoms, 100 k-points) and 65 min (36 atoms, 56 k-points) on 16 vCPUs (Intel Xeon).", "Together these used 374 vCPU-hours.", "These runs were for 6 cuts of its faces together."]}}